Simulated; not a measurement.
{"material": "amorphous Si₇₄Y₂₁Ti₅ oxide", "family": "silicate, aluminate and oxynitride glasses", "design": {"Al": 0, "Mg": 0, "Sr": 0, "La": 0, "Y": 21, "Sc": 0, "Ta": 0, "Ti": 5, "nitrogen": 0}, "nominal_atomic_percent": {"Si": 25.56, "Y": 7.25, "Ti": 1.73, "O": 65.46}, "method": "A learned potential (a NEP fitted to r²SCAN) cooled 16 melts of about 400 atoms from 3962 K at 7 K/ps in LAMMPS. Anions were kept from pairing in the melts, and any percentage of N in the name is of the anions. The densities and neighbours are the potential's, at 300 K, over the 16 that stayed amorphous. The mean coordination counts the anions around a cation, which lie within 2.1 Å of Si, 2.55 Å of Ti and 3 Å of Y. The neighbours are counted in the same way. The rest are means over small cells, which the potential quenched faster. r²SCAN in the DFT code relaxed the atoms without spin, in a cell whose volume the potential had set, and HSE06 was run on the result. A gap lies between a cell's highest filled and lowest empty levels at Γ, so tail and defect states count. The formation energy is from the elements' crystals and O₂ and N₂ molecules, with no correction. The quench is many orders of magnitude faster than any real melt's, and the glass has no hydrogen or pores, so a deposited film may be denser or lighter. This composition may crystallise or unmix when it is really melted.", "check_against_measurements": {"summary": "This method's density was compared with 56 measurements on bulk silicate, aluminate and oxynitride glasses, of which 23 were new after the potential's last refit. It was 4% low on average and 11% low at worst, in the only glass with Ta, and a change between two glasses was off by 3.7% (root mean square). Only one glass had Ti, and every one with nitrogen also had Mg, Sr, Sc, Y or La. The number density is the same quantity over the known mean mass, so it has the same errors. No deposited film was compared, and nor was any gap, formation energy or coordination number.", "properties": {"density": {"bar": "met", "least_change_taken_as_resolved": "8%"}, "number density": {"bar": "met", "least_change_taken_as_resolved": "8%"}}}, "density_g_per_cm3": {"mean": 2.832, "standard_error": 0.01}, "atoms_per_nm3": {"mean": 68.426, "standard_error": 0.229}, "mean_coordination": {"mean": 4.494, "standard_error": 0.007}, "formation_energy_ev_per_atom": {"mean": -3.092, "standard_error": 0.003}, "r2scan_gap_ev": {"mean": 3.712, "standard_error": 0.161}, "hse06_gap_ev": {"mean": 5.064, "standard_error": 0.163}, "each_glass_density_g_per_cm3": [2.854, 2.855, 2.817, 2.786, 2.823, 2.866, 2.866, 2.845, 2.862, 2.744, 2.821, 2.814, 2.77, 2.885, 2.829, 2.883], "neighbours": {"Si": {"O": {"number": 4.001, "distance_angstrom": 1.629}}, "Ti": {"O": {"number": 4.691, "distance_angstrom": 1.907}}, "Y": {"O": {"number": 6.181, "distance_angstrom": 2.362}}}, "small_cells": {"asked": 6, "relaxed": 6, "with_hse06": 6, "whose_relaxation_ended_early": 0, "with_crystalline_order": 0}, "run_times": ["a learned potential's quench at 7 K/ps in LAMMPS, 4 melts to a run, 4 runs (397 to 402 atoms): 3,854 to 4,316 s each on 4 vCPUs (AMD EPYC).", "a learned potential's quench of 6 small cells in LAMMPS (81 atoms): 173 s on 4 vCPUs (AMD EPYC).", "r²SCAN relaxation, 6 runs (81 atoms): 55 to 154 s each on 16 vCPUs (Intel Xeon).", "r²SCAN single point, 6 runs (81 atoms): 10 to 17 s each on 16 vCPUs (Intel Xeon).", "HSE06 single point, 6 runs (81 atoms): 26 to 38 s each on 16 vCPUs (Intel Xeon)."]}